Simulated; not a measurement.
{"material": "amorphous Si₅₀N₃₄H₁₆ at 2.310 g/cm³", "nominal_atomic_percent": {"H": 16.0, "N": 34.0, "Si": 50.0}, "how_its_cells_were_made": "Learned potentials (NEPs) cooled 6 melts of about 112 atoms (starting temperature 3200 to 3800 K) at 7 to 34 K/ps, at the stated density. Of several coolings of each, the amorphous one of lowest energy was annealed by the learned potential PET-MAD. The amorphous ones were 6 from NEP89. VASP, in r²SCAN+rVV10 without spin, then relaxed each glass's atoms at 0 K. Springs hindered gas molecules from forming while it was hot. The density is an input. So fast a quench leaves far more dangling bonds than a real film has, and the composition may really crystallise or unmix.", "cell": "Number 1 of 6. One cell's values scatter about the glass's.", "atoms_in_the_cell": {"H": 18, "N": 38, "Si": 56}, "structure": {"method": "A learned potential's quench, last relaxed in r²SCAN+rVV10 by our DFT code.", "cubic_cell_side_angstrom": 11.513, "positions_angstrom": {"H": [[7.21, 3.87, 10.25], [7.65, 1.74, 10.69], [7.35, 10.81, 7.49], [4.49, 1.79, 5.2], [2.54, 11.48, 10.12], [7.1, 6.9, 7.01], [1.78, 9.54, 7.39], [2.5, 6.48, 6.49], [1.27, 2.83, 6.49], [4.43, 10.52, 8.94], [3.71, 5.04, 4.68], [4.18, 8.97, 11.15], [6.84, 8.76, 5.53], [5.83, 11.36, 0.83], [4.78, 0.68, 10.6], [4.75, 9.77, 6.72], [7.57, 7.44, 11.26], [6.09, 1.62, 3.55]], "N": [[11.38, 1.8, 2.77], [2.12, 1.63, 4.5], [11.19, 8.8, 3.28], [3.62, 3.66, 0.26], [5.67, 5.68, 11.44], [8.04, 4.33, 3.55], [1.34, 4.12, 10.25], [9.2, 0.01, 3.06], [8.54, 7.27, 3.63], [11.23, 10.68, 1.32], [6.06, 3.37, 1.63], [1.56, 1.38, 0.63], [6.09, 6.09, 4.49], [6.4, 7.35, 1.98], [8.56, 2.28, 1.58], [1.66, 11.11, 2.78], [3.82, 1.47, 2.24], [8.74, 11.17, 0.25], [2.65, 7.14, 7.26], [4.14, 8.11, 3.61], [11.42, 3.27, 8.58], [1.95, 8.52, 1.9], [1.87, 6.21, 3.45], [5.37, 7.16, 8.91], [1.78, 8.57, 4.91], [4.62, 5.15, 7.02], [9.0, 8.85, 1.79], [0.29, 4.13, 4.45], [11.1, 6.78, 5.04], [3.5, 5.74, 9.7], [8.22, 5.19, 1.0], [4.3, 5.5, 2.32], [4.05, 9.54, 6.02], [6.33, 0.64, 1.2], [3.9, 8.01, 11.31], [2.23, 5.99, 0.64], [2.02, 3.61, 2.38], [10.72, 6.16, 2.4]], "Si": [[2.27, 7.73, 0.4], [7.12, 4.14, 8.8], [3.41, 2.02, 8.09], [10.09, 7.94, 7.54], [0.04, 8.48, 4.91], [9.75, 6.1, 6.0], [9.52, 10.49, 1.64], [3.01, 0.4, 3.47], [7.7, 1.63, 5.75], [4.04, 6.28, 8.15], [7.06, 6.4, 0.66], [0.23, 5.76, 3.77], [7.02, 6.67, 8.48], [5.08, 3.58, 7.74], [4.96, 4.52, 1.01], [8.92, 10.46, 10.14], [9.64, 1.72, 2.86], [8.27, 2.21, 7.93], [7.74, 3.81, 1.91], [10.13, 5.15, 1.01], [2.76, 2.5, 1.27], [0.63, 8.29, 10.25], [6.78, 9.73, 4.38], [1.31, 0.71, 10.54], [8.59, 11.13, 4.68], [0.81, 6.99, 8.3], [1.35, 2.65, 9.33], [5.04, 4.94, 5.31], [5.53, 1.78, 2.19], [0.1, 4.89, 9.26], [1.05, 2.83, 3.6], [0.62, 0.58, 1.83], [1.93, 1.51, 6.24], [0.78, 9.7, 2.31], [8.79, 7.98, 9.48], [7.87, 5.87, 4.38], [9.97, 7.68, 2.75], [5.62, 2.63, 5.68], [2.65, 4.88, 10.9], [8.84, 3.1, 4.47], [5.21, 6.78, 3.1], [4.7, 6.74, 10.48], [4.94, 0.4, 9.15], [10.28, 9.98, 6.17], [2.58, 5.26, 2.21], [7.83, 1.11, 0.5], [7.35, 0.17, 8.73], [11.34, 10.61, 9.64], [10.55, 3.86, 5.69], [0.07, 0.14, 7.33], [2.6, 8.78, 6.42], [2.45, 7.83, 3.46], [10.39, 6.63, 10.6], [4.46, 9.77, 4.32], [7.58, 8.37, 2.72], [10.52, 2.31, 7.46]]}}, "density": {"method": "It's an input.", "g_per_cm3": 2.31}, "pressure": {"method": "The static pressure at that density, in r²SCAN+rVV10 by our DFT code.", "known_error": "It was within 1.5 GPa of VASP's in 19 films. It depends on the quench, and isn't a prediction of a deposited film's stress.", "gpa": -2.1}, "thermal_conductivity": {"method": "Calculated by the harmonic theory of Allen and Feldman, in r²SCAN+rVV10 without spin, by our plane-wave PAW DFT code. That relaxed the cell's atoms again at its volume, to 0.003 eV/Å, and found its force constants by perturbation theory, at 500 eV and the k-point (¼, ¼, ¼). They were interpolated to 4×4×4 wavevectors, with the long-ranged forces of the Born charges. A mode's diffusivity sums its couplings to the others by the heat flux, and we gave that sum's delta function a Gaussian's standard deviation of 1.4 meV, which is four spacings of the lower half of the modes. The modes have Bose–Einstein statistics, and the structure is frozen at every temperature. Anharmonicity, the long free paths of sound waves, any electrons' heat and a film's interfaces are left out.", "known_error": "It failed its check, and can read far too low. For 17 films of silicon nitride, silicon and carbon at room temperature, it gave a median 0.7 of the measured value, and 0.4 to 1.0 for eight in ten. It told them apart no better than one constant does. Hydrogenated silicon came out at a third of the measured value, and a bulk diamond-like carbon at under a tenth. Three carbon films read 0.8 to 1.5 at room temperature, and 0.4 to 0.9 at 100 K.", "cautions": ["Some of these results are doubtful; see the notes after them."], "at_300_k_w_per_m_k": 0.794, "along_x_y_and_z_at_300_k_w_per_m_k": [0.92, 0.834, 0.628], "by_temperature_w_per_m_k": {"100 K": 0.378, "150 K": 0.544, "200 K": 0.658, "250 K": 0.737, "300 K": 0.794, "400 K": 0.867, "500 K": 0.91, "600 K": 0.937}, "notes_on_the_results": {"cautions": ["In this cell, halving or doubling the Gaussian changes the value at 100 K by 15%."]}}, "dielectric_response": {"method": "Perturbation theory in r²SCAN+rVV10 by our DFT code, on a shifted 2×2×2 mesh, with the ions' part from the harmonic modes at Γ. One soft mode can dominate that part in a cell.", "known_error": "These weren't checked against measurements, and defect levels in a quenched cell's gap can inflate them. In 16 cells the electronic constant was a median 7% above that of a method in VASP, and the static one 11%.", "electronic_dielectric_constant": 6.64, "static_dielectric_constant": 9.66, "mean_born_charges_e": {"H": -0.35, "N": -2.74, "Si": 1.97}}, "run_times": ["r²SCAN+rVV10 relaxation, perturbation theory with a field and Allen–Feldman sums in our DFT code (112 atoms): 887 s on 16 vCPUs (AMD EPYC)."]}